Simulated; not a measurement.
{"formula": "RbTi2(PO4)3", "space_group": "R-3c", "property": "relaxed structure and ground state", "method": {"name": "BEEF-vdW", "program": "VASP 6.6.1", "in_general": "The crystal is relaxed with density functional theory in VASP, a plane-wave PAW code, using BEEF-vdW, a nonlocal van der Waals functional that was trained on molecules, solids and surfaces, with spin. DFT starts from a learned potential's guess (PET-MAD or PET-OMat) where that lies near the starting structure, and from the starting structure too where the guess goes far. A few collinear magnetic orders are tried wherever a moment survives, and the relaxation keeps the starting symmetry unless such an order lowers it. All this is at 0 K, for perfectly ordered crystals, without zero-point energy, spin–orbit coupling or a Hubbard U. VASP gives the energies, forces and stresses, and our own optimiser moves the atoms and the cell, with the stress corrected for the finite cutoff."}, "values": {"volume_Å3_per_atom": 13.58, "density_g_per_cm3": 3.17, "formation_energy_eV_per_atom": -2.552, "band_gap_eV": 2.63, "least_direct_gap_eV": 2.66, "magnetic_order": "none"}, "structure": {"cell": {"a": 8.417, "c": 23.908}, "sites": [["Rb", "6b", 0, 0, 0], ["Ti", "12c", 0, 0, 0.1514], ["P", "18e", 0.2797, 0, 0.25], ["O", "36f", 0.0314, 0.2016, 0.898], ["O", "36f", 0.0651, 0.2123, 0.1996]], "relaxed_in": "BEEF-vdW", "starting_structure": "a measured one from the Crystallography Open Database", "before_relaxation": {"space_group": "R-3c", "cell": {"a": 8.29, "c": 23.53}, "sites": [["Rb", "6b", 0, 0, 0], ["Ti", "12c", 0, 0, 0.1514], ["P", "18e", 0.2804, 0, 0.25], ["O", "36f", 0.0304, 0.2008, 0.8982], ["O", "36f", 0.0657, 0.2126, 0.1993]]}}, "measured": ["Measured at 295 K: a = 8.290 Å and c = 23.530 Å (Duhlev, Acta Crystallographica C, 1994; COD 2010095). The relaxed volume is 4.7% larger. In the measured cell, the relaxed fractional coordinates put every atom within 0.01 Å of its measured place."], "notes_on_the_results": {"notes": ["Relaxed RbTi₂(PO₄)₃: space group R-3c, 36 atoms in the primitive cell, 13.58 Å³ per atom, 3.17 g/cm³", "Neighbours: Rb has 12 O (6 at 2.91 and 6 at 3.42 Å) [6 more O at 4.06 Å]. Ti has 6 O (3 at 1.96 and 3 at 1.97 Å) [TiO₆ octahedron, angles 87 to 97°]. P has 4 O at 1.54 Å. O1 has 1 P at 1.54 Å, 1 Ti at 1.97 Å (P–O–Ti 160°) and 1 Rb at 2.91 Å. O2 has 1 P at 1.54 Å, 1 Ti at 1.96 Å (P–O–Ti 144°) and 1 Rb at 3.42 Å. The shortest Rb–Ti distance is 3.62 Å and Rb–P 3.65 Å.", "Formation energy: −2.552 eV per atom, from bcc Rb (space group Im-3m), hcp Ti (space group P6_3/mmc), black P (space group Cmce; measured enthalpies usually start from red P or else from white P, which lies higher) and O₂ molecules.", "Magnetism: no moments survive from a start with parallel spins.", "Band gap (BEEF-vdW): 2.63 eV, indirect, from Γ to a point near k = (0, 0, 0.86). At their nearest, the two edges' k-points lie 0.23 Å⁻¹ apart. The least direct gap is 2.66 eV, at a point near k = (0, 0, 0.66). Here k is in the reciprocal axes of the conventional cell."]}, "run_times": {"this_calculation": ["The learned potential PET-MAD, first guess at the structure, which DFT may not use (36 atoms): 12 s on 4 vCPUs (Intel Xeon).", "VASP, BEEF-vdW single point, 2 runs (36 atoms): 4.8 min (50 k-points) and 5.6 min (16 k-points, spin-polarised, light settings) on 32 vCPUs (AMD EPYC).", "The learned potential PET-OMat, finite-difference Hessian to precondition DFT's relaxation (36 atoms): 13 s on 4 vCPUs (AMD EPYC).", "VASP, BEEF-vdW relaxation (36 atoms, 16 k-points, 4 steps): 6.1 min on 32 vCPUs (AMD EPYC).", "VASP, BEEF-vdW single point with band energies (36 atoms, 25 k-points, bands at 47 k-points): 16 min on 32 vCPUs (AMD EPYC).", "Together these used 18 vCPU-hours."]}}